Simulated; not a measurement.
{"material": "amorphous Sn₇₁In₂₀Ga₉ oxide", "nominal_atomic_percent": {"Ga": 3.15, "In": 7.01, "O": 64.97, "Sn": 24.87}, "how_its_cells_were_made": "The learned potential PET-MAD-S 1.6 cooled 6 melts of about 100 atoms (starting temperature 3400 to 3800 K) at 75 to 84 K/ps, with its pressure corrected to DFT's, to 45% of their starting temperature, and then to 300 K in a few ps. VASP, in r²SCAN+rVV10 without spin, then relaxed each glass's atoms and volume at 0 K. Springs kept the hot anions from pairing. So fast a quench leaves more disorder than a real glass has, and the composition may really crystallise or unmix.", "cell": "Number 2 of 6. One cell's values scatter about the glass's.", "atoms_in_the_cell": {"Ga": 3, "In": 7, "O": 65, "Sn": 25}, "structure": {"method": "A learned potential's quench, last relaxed in r²SCAN+rVV10 by our DFT code.", "cubic_cell_side_angstrom": 10.834, "positions_angstrom": {"Ga": [[3.02, 4.4, 6.03], [4.35, 10.55, 6.98], [4.47, 6.33, 3.52]], "In": [[1.27, 8.97, 3.5], [10.27, 7.81, 8.02], [7.73, 2.88, 9.02], [2.04, 5.68, 9.11], [5.29, 8.84, 4.96], [10.62, 3.96, 7.75], [8.81, 5.5, 10.04]], "O": [[1.11, 0.45, 4.12], [0.51, 7.41, 2.2], [5.5, 8.46, 2.77], [9.71, 1.01, 0.67], [0.1, 2.11, 8.72], [5.97, 4.69, 7.01], [7.08, 9.83, 4.42], [7.37, 3.72, 2.32], [1.83, 3.21, 5.0], [1.78, 4.45, 0.25], [1.63, 5.76, 5.64], [3.83, 2.23, 3.18], [9.35, 0.84, 5.7], [7.72, 0.83, 2.57], [8.82, 7.61, 9.53], [6.61, 4.83, 9.9], [9.66, 2.45, 3.18], [10.42, 9.8, 2.42], [1.78, 0.94, 6.66], [3.96, 4.97, 9.71], [7.85, 9.13, 0.78], [9.32, 6.88, 6.35], [1.45, 1.6, 1.58], [1.92, 4.64, 2.82], [8.05, 9.18, 7.03], [3.87, 2.67, 6.28], [10.2, 3.66, 5.76], [8.46, 0.83, 8.96], [10.61, 9.2, 10.6], [7.82, 2.42, 6.88], [10.77, 5.66, 9.0], [2.52, 9.3, 1.76], [3.61, 6.71, 1.9], [3.65, 7.57, 4.57], [6.24, 10.18, 9.11], [6.77, 7.21, 5.31], [6.0, 0.59, 6.72], [10.23, 9.13, 4.96], [6.7, 7.09, 8.06], [4.52, 3.99, 1.5], [6.41, 1.96, 0.17], [4.25, 4.76, 4.53], [1.46, 0.26, 9.82], [8.77, 6.34, 1.08], [8.58, 4.64, 8.04], [10.5, 10.0, 7.89], [3.7, 9.47, 10.22], [3.61, 2.11, 10.58], [2.01, 7.24, 10.62], [5.67, 2.55, 8.69], [5.3, 10.38, 1.13], [10.06, 5.2, 3.11], [5.53, 7.46, 10.49], [6.47, 2.52, 4.67], [7.96, 4.71, 4.84], [3.79, 0.66, 8.43], [3.61, 5.95, 7.31], [4.35, 8.73, 6.93], [8.52, 7.7, 3.2], [1.52, 7.62, 8.01], [1.99, 3.78, 7.88], [1.78, 9.12, 5.52], [4.02, 10.77, 5.14], [8.9, 3.45, 10.64], [6.09, 5.67, 2.98]], "Sn": [[8.6, 2.7, 4.93], [7.61, 5.79, 6.54], [5.16, 3.53, 10.49], [8.42, 8.41, 5.14], [2.12, 1.79, 8.51], [0.54, 4.59, 4.37], [7.03, 8.46, 9.63], [5.78, 2.66, 6.64], [10.28, 0.36, 9.65], [0.3, 10.56, 6.02], [4.92, 0.43, 10.18], [5.28, 5.89, 8.61], [4.37, 8.45, 1.08], [2.83, 1.49, 4.81], [1.77, 9.27, 10.68], [2.67, 3.08, 1.58], [8.12, 5.66, 2.95], [2.68, 7.55, 6.38], [1.76, 6.07, 1.42], [9.58, 8.21, 1.41], [8.17, 2.25, 1.26], [10.72, 0.91, 2.48], [5.49, 3.64, 3.3], [7.93, 0.27, 7.1], [6.86, 9.94, 2.37]]}}, "density": {"method": "The volume that VASP's r²SCAN+rVV10 gave after the learned potential's quench.", "known_error": "It was 4% from the measured density (root mean square) in 45 oxide glasses and dense films.", "g_per_cm3": 6.56}, "thermal_conductivity": {"method": "Calculated by the harmonic theory of Allen and Feldman, in r²SCAN+rVV10 without spin, by our plane-wave PAW DFT code. That relaxed the cell's atoms again at its volume, to 0.003 eV/Å, and found its force constants by perturbation theory, at 500 eV and Γ. They were interpolated to 4×4×4 wavevectors, with the long-ranged forces of the Born charges. A mode's diffusivity sums its couplings to the others by the heat flux, and we gave that sum's delta function a Gaussian's standard deviation of 1.1 meV, which is four spacings of the lower half of the modes. The modes have Bose–Einstein statistics, and the structure is frozen at every temperature. Anharmonicity, the long free paths of sound waves, any electrons' heat and a film's interfaces are left out.", "known_error": "It usually reads low, and it failed its check on films. For about 55 bulk oxide glasses at room temperature, it gave a median 0.8 of the measured value, and 0.65 to 1.1 for eight in ten. About a quarter of those were measured as diffusivities, which we multiplied by our own heat capacities. For 19 oxide and nitride films the median was 0.8 too, but that range was 0.5 to 1.6, and it predicted the changes between one laboratory's films no better than assuming none. In–Zn and In–Ga–Zn oxides read 0.45 to 0.75, and no oxide of Hf or Zr could be checked. Other temperatures are nearly unchecked, and the cold values can be much lower still, as Si₃N₄'s was at 100 K.", "at_300_k_w_per_m_k": 0.811, "along_x_y_and_z_at_300_k_w_per_m_k": [0.843, 0.802, 0.789], "by_temperature_w_per_m_k": {"100 K": 0.432, "150 K": 0.581, "200 K": 0.686, "250 K": 0.76, "300 K": 0.811, "400 K": 0.875, "500 K": 0.91, "600 K": 0.93}}, "dielectric_response": {"method": "Perturbation theory in r²SCAN+rVV10 by our DFT code, on a shifted 2×2×2 mesh, with the ions' part from the harmonic modes at Γ. One soft mode can dominate that part in a cell.", "known_error": "These weren't themselves checked against measurements. In 356 oxide cells both constants were a median 2% above those of a method in VASP, whose static constant erred by about 25% against measured oxides. That one was 1.6 to 1.8 times too high for five of nine films with much La or Zr, and only 0.4 to 0.6 of the four highest measured constants, those of Nb₂O₅, SrTa₂O₆, LaLuO₃ and a bismuth borate.", "electronic_dielectric_constant": 4.33, "static_dielectric_constant": 15.2, "mean_born_charges_e": {"Ga": 3.13, "In": 3.38, "O": -2.09, "Sn": 4.12}}, "run_times": ["r²SCAN+rVV10 relaxation, perturbation theory with a field and Allen–Feldman sums in our DFT code (100 atoms): 588 s on 16 vCPUs (AMD EPYC)."]}